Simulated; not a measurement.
{"subject": "Segregation of Ta to the coincidence interface of Rh(111) with O-terminated α-quartz SiO2(0001)", "series": ["Guests at the coincidence interface of Rh(111) with O-terminated α-quartz SiO2(0001), in which the guest changes", "Ta at the interfaces of Rh (fcc), in which the other material or the faces that meet changes"], "method": "Plane-wave PAW r²SCAN, at a cutoff of 540 eV, with no spin–orbit coupling, zero-point energy or entropy. The periodic cell has 160 sites and one guest for every 0.81 nm² of the interface, 9.7 Å from its images. Its size is fixed, and its second interface, whose atoms are held, is 14.8 Å away across the Rh. The learned potential PET-MAD proposed forms at the interface from 41 starts. r²SCAN relaxed 9 of those forms, mostly the likeliest to be lowest. The perfect crystal, in a cell of 108 sites, was searched likewise. The starts had the guest both on sites and in holes, and an atom that it replaces goes to the perfect crystal. One of the forms at the interface came instead from our search for this guest's hops. One of the starts at the interface came from no potential, and had the guest on the wire's outermost site. A guest beside a vacancy wasn't tried, and a large one may lie lower there. Nor was it tried on the sites of the SiO2 or inside that, where it may lie lower. Relaxations ran to 0.015 eV/Å, looser than the program's default, on 6 k-points with a Gaussian smearing of 0.25 eV. Each energy is a single point on 28 k-points, at a smearing of 0.15 eV, with a search for lower electronic states, extrapolated to no smearing. In those the program solves a few k-points and interpolates to the rest, which isn't its default, and the search's trials take a coarser mesh. The other cells' meshes are about as dense. The other methods are such single points on r²SCAN's lowest structures, scaled to their own volume of Rh: PBEsol (510 eV, lengths × 0.9943) and RPBE (510 eV, lengths × 1.0142). Neighbours are an element's atoms up to 1.25 times as far as its nearest. A segregation energy is a form's energy less that of the guest's lowest form in the perfect crystal, so a negative one means that the interface binds it. Whether the guest would dissolve or precipitate isn't tested.", "known_errors": "In our tests on 6 cases at interfaces, twice the area moved the lowest segregation energy by 0.04 eV on average (8% of the mean size, and at most 0.11 eV), and the change in the work of separation by 0.07 eV on average (8% of the mean size, and at most 0.18 eV). Harder searches on other potentials found a form over 0.05 eV lower, in the bulk or at the interface, in none of 20 random cases, and on the faces in 4 of 20. None of those tests had a compound wire or SiO2. ", "lab_check": "Too few measurements could be compared to pass or fail our segregation energies at interfaces. Against the only one, a loosely measured enthalpy at Al's interface with Al₂O₃, r²SCAN bound the guest too weakly, by 57% of the measured size.", "clean_interface": {"method": "r²SCAN", "surface_cells_of_wire_and_partner": [13, 4], "angle_between_their_shortest_lattice_vectors_deg": 13.9, "wire_strain_percent": 0, "partner_principal_strains_percent": [-1.5, -1.5], "wire_thickness_A": 14.8, "partner_thickness_A": 11.1, "wire_atoms_in_a_full_layer": 13, "wire_atoms_added_at_the_interface": 1, "wires_outer_layers": [{"atoms": 1, "spacing_from_the_partners_first_layer_A": -0.61}, {"atoms": 13, "spacing_from_the_partners_first_layer_A": 1.71}], "pairs_across_the_interface": {"Rh-O": {"shortest_A": 1.97, "within_2.5_A": {"pairs_per_nm2": 20.9, "mean_A": 2.13}}, "Rh-Si": {"shortest_A": 2.73, "within_3.04_A": {"pairs_per_nm2": 3.7, "mean_A": 2.9}}}, "parted_face": "The faces keep the interface's own arrangement or number of atoms, so they aren't both perfect.", "work_of_adhesion_against_a_perfect_face_J_m2": 3.69, "work_of_parting_one_layer_within_the_wire_J_m2": 4.72, "bonds_that_the_partners_bare_face_formed_A": {"O-O": [1.61, 1.61, 1.61, 1.61]}, "found_by": "learned potentials' searches over translations and the number of the wire's atoms, with the lowest forms relaxed in r²SCAN. The orientation and termination were chosen, and the interface was kept sharp."}, "doubts": ["Some of these results are doubtful; see the notes after them."], "in_the_perfect_crystal": [{"form": "in place of Rh", "r²SCAN": {"site_without_the_guest": {"neighbours": "12 Rh at a mean 2.69 Å", "Voronoi_volume_A3": 13.7}, "guest_to_neighbours_A": {"Rh": [2.69, 2.69, 2.69, 2.69, 2.69, 2.69, 2.69, 2.69, 2.69, 2.69, 2.69, 2.69]}, "guest_Voronoi_volume_A3": 13.7, "largest_move_of_the_host_A": 0.03, "guest_Bader_charge_e": 1.63}}], "at_the_interface": [{"form": "in place of Rh, 1.4 Å from the plane, towards the SiO2", "such_places_per_nm2": 1.23, "r²SCAN": {"site_without_the_guest": {"neighbours": "4 O at a mean 2.05 Å and 1 Rh at a mean 2.46 Å", "Voronoi_volume_A3": 12.4}, "guest_off_that_site_A": 0.45, "guest_to_neighbours_A": {"O": [1.89, 1.89, 2.0, 2.27], "Rh": [2.34]}, "guest_Voronoi_volume_A3": 11.2, "largest_move_of_the_host_A": 1.03, "guest_Bader_charge_e": 2.47, "segregation_energy_eV": -2.46}}, {"form": "in place of Rh, 0.7 Å from the plane (the tightest site)", "such_places_per_nm2": 1.23, "r²SCAN": {"site_without_the_guest": {"neighbours": "2 O at a mean 2.09 Å and 9 Rh at a mean 2.76 Å", "Voronoi_volume_A3": 13.0}, "guest_to_neighbours_A": {"O": [1.99, 2.0], "Rh": [2.69, 2.7, 2.71, 2.72, 2.74, 2.86, 2.88, 2.95, 2.96]}, "guest_Voronoi_volume_A3": 12.9, "largest_move_of_the_host_A": 0.23, "guest_Bader_charge_e": 2.03, "segregation_energy_eV": -1.88}}, {"form": "in place of Rh, 0.9 Å from the plane", "such_places_per_nm2": 1.23, "r²SCAN": {"site_without_the_guest": {"neighbours": "1 O at a mean 2.01 Å and 9 Rh at a mean 2.67 Å", "Voronoi_volume_A3": 13.8}, "guest_to_neighbours_A": {"O": [1.88]}, "guest_Voronoi_volume_A3": 13.2, "largest_move_of_the_host_A": 0.88, "guest_Bader_charge_e": 1.9, "segregation_energy_eV": -1.41}}, {"form": "in place of Rh, 0.9 Å from the plane", "such_places_per_nm2": 1.23, "r²SCAN": {"site_without_the_guest": {"neighbours": "1 O at a mean 2.20 Å and 9 Rh at a mean 2.69 Å", "Voronoi_volume_A3": 14.3}, "guest_off_that_site_A": 0.56, "guest_to_neighbours_A": {"O": [1.94, 2.08], "Rh": [2.66, 2.66, 2.7, 2.77, 2.77, 2.91, 3.02, 3.03, 3.16]}, "guest_Voronoi_volume_A3": 13.4, "largest_move_of_the_host_A": 0.62, "guest_Bader_charge_e": 2.05, "segregation_energy_eV": -1.33}}, {"form": "in place of Rh, 0.9 Å from the plane", "such_places_per_nm2": 1.23, "r²SCAN": {"site_without_the_guest": {"neighbours": "1 O at a mean 2.00 Å and 9 Rh at a mean 2.68 Å", "Voronoi_volume_A3": 13.0}, "guest_to_neighbours_A": {"O": [1.88]}, "guest_Voronoi_volume_A3": 13.2, "largest_move_of_the_host_A": 0.94, "guest_Bader_charge_e": 1.89, "segregation_energy_eV": -1.33}}, {"form": "in place of Rh, 1.0 Å from the plane", "such_places_per_nm2": 1.23, "r²SCAN": {"site_without_the_guest": {"neighbours": "2 O at a mean 2.42 Å and 9 Rh at a mean 2.67 Å", "Voronoi_volume_A3": 13.4}, "guest_off_that_site_A": 0.48, "guest_to_neighbours_A": {"O": [1.97, 2.1], "Rh": [2.6, 2.66, 2.71, 2.72, 2.75, 2.79, 2.86, 2.95, 3.04]}, "guest_Voronoi_volume_A3": 13.0, "largest_move_of_the_host_A": 0.26, "guest_Bader_charge_e": 2.0, "segregation_energy_eV": -1.11}}, {"form": "in place of Rh, 0.9 Å from the plane (the roomiest site)", "such_places_per_nm2": 1.23, "r²SCAN": {"site_without_the_guest": {"neighbours": "1 O at a mean 2.27 Å and 9 Rh at a mean 2.69 Å", "Voronoi_volume_A3": 14.9}, "guest_to_neighbours_A": {"O": [2.04], "Rh": [2.62, 2.65, 2.66, 2.67, 2.73, 2.73, 2.74, 2.75, 2.77]}, "guest_Voronoi_volume_A3": 14.1, "largest_move_of_the_host_A": 0.27, "guest_Bader_charge_e": 1.8, "segregation_energy_eV": -0.4}}], "lowest_form": {"segregation_energy_eV": {"r²SCAN": -2.46, "PBEsol": -2.28, "RPBE": -2.56}, "agreement": "The methods agree on the sign. In r²SCAN, PBEsol and RPBE the interface binds the guest. They span 0.28 eV, or 11% of the largest."}, "cohesion": {"method": "The cell is parted between its two materials by 13 Å of vacuum, with a dipole correction, and relaxed. The change in the work of separation is the guest's energy on the faces less that in its lowest form at the interface (Rice and Wang's measure), so a positive one strengthens it and a negative one embrittles it. This is ideal brittle parting, with no plasticity, and it matters only as far as the guest gathers there. r²SCAN relaxed 4 of the potential's forms on the faces. The two materials stay joined at the cell's second interface.", "lab_check": "This sort missed its lab check, of the sign of a guest's effect on adhesion. With the guest in the lowest form that counted on either face, r²SCAN (in some cases r²SCAN+rVV10) had the right sign in 12 of 13 cases where it lowers a measured adhesion, and in 6 of 11 where it raises one (3 of 11 before we found values on oxides' faces unsound, and stopped counting them). With the guest kept on the wire's face those were 9 of 13 and 9 of 11. Most of the measurements are loose, and a bare face can be far more reactive than a real one.", "doubts": ["The bare oxygen-rich face is far more reactive than a real one, and the lowest way of pairing its oxygens wasn't searched for.", "Some of these results are doubtful; see the notes after them."], "with_the_guest_on_the_face_of_the_wire": {"form": "in place of Rh, 1.8 Å beneath the outermost plane of the face of Rh, which is only of adatoms", "r²SCAN": {"site_without_the_guest": {"neighbours": "10 Rh at a mean 2.68 Å", "Voronoi_volume_A3": 17.3}, "guest_to_neighbours_A": {"Rh": [2.37, 2.63, 2.64, 2.68, 2.68, 2.69, 2.7, 2.72, 2.86, 2.86]}, "guest_Voronoi_volume_A3": 17.1, "largest_move_of_the_host_A": 0.09, "guest_Bader_charge_e": 1.56, "change_in_work_function_eV": 0.04, "segregation_energy_eV": -0.06}, "change_in_work_of_separation_eV_per_guest": {"r²SCAN": 2.4, "PBEsol": 2.09, "RPBE": 2.47}, "at_this_coverage": {"r²SCAN": {"J_m2": 0.47, "percent_of_the_clean_work": 11.9}}, "agreement": "The methods agree on the sign. In r²SCAN, PBEsol and RPBE it raises the work of this parting, which may not be the easiest. They span 0.38 eV, or 15% of the largest."}, "with_the_guest_on_the_face_of_the_other_material": "No value is given. That parting may be the easier one.", "notes_on_the_results": {"doubts": ["In r²SCAN, on the faces, the cell without the guest is magnetic, which may be an artefact.", "So its faces are metastable, and the value of a guest that disturbs them is unsure by up to about 3.2 eV.", "The clean cell has one extra Rh atom in a pocket of the oxide, which the cut leaves as a loosely bound adatom. "]}}, "structure": {"about": "The lowest form at the interface, relaxed in r²SCAN, in Å, from the guest outwards. The interface is normal to z.", "cell": [[9.406, 2.327, 0.0], [-6.718, 6.982, 0.0], [1.248, 0.172, 25.909]], "atoms": "Ta 0.00 0.00 0.00; O 1.73 0.02 0.76; O -0.14 1.88 -0.16; O -1.88 -0.65 0.15; O -0.16 -1.88 1.26; Rh 0.60 -0.44 -2.21; Si -1.74 -2.19 0.73; Rh -0.77 1.95 -2.20; Rh -2.15 -0.41 -2.11; O -1.37 1.97 1.99; Si -0.61 3.00 0.99; Si 2.93 -1.08 0.87; Si 0.87 -2.13 2.57; Rh 1.93 1.90 -2.23; O 3.06 -1.75 -0.61; Rh -0.74 -2.75 -2.21; O 1.48 1.39 3.12; O 2.37 -2.13 1.97; O -1.91 -3.20 -0.51; O 0.60 -0.96 3.66; O 0.76 3.48 1.67; Rh 3.27 -0.40 -2.21; Rh 1.93 -2.75 -2.17; Si -2.87 1.68 2.54; O -2.58 -2.67 1.99; O -2.93 0.18 3.16; Si 1.88 2.88 2.68; Rh -0.79 0.36 -4.35; Si 1.06 0.45 4.35; Rh -3.44 1.92 -2.18; O -3.92 1.81 1.34; O 4.28 -0.42 1.40; O -4.77 -0.26 -0.14; Rh 1.93 0.36 -4.37; Rh 0.60 4.22 -2.22; O 0.60 -3.57 3.16; Rh 0.56 -2.01 -4.35; Rh 0.57 2.70 -4.34; Rh -2.12 -1.97 -4.35; Rh -4.80 -0.39 -2.10; O -0.16 1.11 5.17; Si -5.22 1.04 0.70; Rh -2.12 2.69 -4.28; Rh -3.47 0.35 -4.28; O -3.08 2.75 3.74; Si -3.69 -0.60 4.35; Rh 4.72 -2.80 -1.75; Rh 3.27 -1.99 -4.33; O 1.85 3.77 4.02; O 2.32 0.26 5.34; O -1.28 -3.09 4.86; Si 5.35 -0.67 2.58; O 5.28 -2.87 0.22; Si -0.16 -4.16 4.47; Rh -0.77 -4.31 -4.35; O -2.64 -0.94 5.52; Rh 4.62 0.35 -4.25; O 5.07 0.36 3.78; Rh 5.98 -0.40 -2.15; O -6.09 0.54 1.99; O 3.40 -2.06 5.06; O -6.08 2.10 -0.16; O 5.24 -2.18 3.16; O -1.12 3.52 5.41; Rh 0.55 1.14 -6.49; Si -0.33 2.36 6.21; Rh -0.79 -1.20 -6.50; Si -1.71 -2.13 6.08; Rh -6.14 1.93 -2.13; O -0.42 -1.44 6.73; Rh 1.90 -1.18 -6.53; Si 4.48 -3.00 4.35; Si 3.08 -0.91 6.14; Rh -2.15 1.14 -6.50; O -4.88 0.29 4.96; Rh -4.81 2.69 -4.30; O 1.11 2.88 6.68; Rh 3.25 1.14 -6.52; Rh -0.81 3.46 -6.48; Rh 0.55 -3.54 -6.50; Rh -3.48 -1.19 -6.48; Rh -6.14 0.36 -4.31; Rh 5.92 -1.98 -4.31; Rh 1.89 3.45 -6.51; Rh -2.14 -3.52 -6.52; O 2.12 -1.50 7.28; O -3.54 1.62 6.75; O -1.13 1.92 7.53; Rh 4.58 -1.20 -6.48; Si -5.02 1.30 6.22; Si 0.65 -1.56 7.92; O -2.46 -3.05 7.14; Rh -3.49 3.46 -6.50; Rh -4.83 1.13 -6.50; O 4.41 -0.40 6.88; O -5.83 2.60 5.69; Si -2.61 1.59 8.07; Rh 0.53 -0.43 -8.69; Si 2.06 3.08 7.98; Rh -0.82 1.91 -8.69; Rh -2.16 -0.42 -8.69; O 0.49 -0.29 8.95; Rh 1.87 1.91 -8.70; Rh -0.83 -2.75 -8.69; Rh 3.23 -0.42 -8.70; O -2.49 0.20 8.95; O 0.60 -2.90 8.81; Rh 1.87 -2.75 -8.70; O 1.86 1.89 9.08; O -5.82 0.63 7.44; Rh -3.50 1.91 -8.69; Rh 0.52 4.23 -8.70; Si 5.56 -0.88 7.93; Rh -3.50 -2.75 -8.69; O 1.70 4.44 8.74; Rh -4.84 -0.42 -8.69; O -3.34 2.65 9.11; Rh 4.56 -2.75 -8.69; O 5.39 -2.33 8.61; Rh -0.96 -0.26 10.42; O 5.63 0.20 9.18; Rh 1.69 -0.31 10.69; Rh -6.19 1.91 -8.69; Rh 0.42 2.09 10.68; Rh -0.82 0.35 -10.86; Rh 1.85 0.35 -10.89; Rh 0.37 -2.64 10.73; Rh 0.50 -1.98 -10.87; Rh 0.52 2.68 -10.87; Rh -2.27 2.15 10.80; Rh -2.35 -2.59 10.70; Rh -2.18 -1.96 -10.91; Rh -3.67 -0.20 10.68; Rh 3.07 2.07 10.70; Rh -2.17 2.68 -10.89; Rh 3.08 -2.56 10.71; Rh -3.52 0.35 -10.89; Rh 3.20 -1.96 -10.88; Rh 4.35 -0.24 10.72; Rh 1.71 4.43 10.69; Rh -0.83 -4.31 -10.88; Rh 4.54 0.35 -10.86; Rh -4.95 2.08 10.69; Rh -4.86 2.68 -10.88; Rh 5.74 -2.56 10.60; Rh 5.89 -1.98 -10.89; Rh -6.21 0.35 -10.90; Rh 0.37 -1.01 12.82; Rh -0.92 1.32 12.81; Rh -2.27 -1.00 12.83; Rh 1.74 1.31 12.88; Rh 3.07 -1.01 12.80; Rh -0.98 -3.33 12.82; Rh 0.39 3.65 12.80; Rh 1.73 -3.33 12.87; Rh -3.62 1.30 12.87; Rh -2.27 3.66 12.88; Rh 4.44 1.33 12.81; Rh 5.77 -1.01 12.88; Rh -6.32 1.34 12.81"}, "notes_on_the_results": {"doubts": ["A form that counts at the interface moves three or more of the host's atoms by over 0.6 Å in this narrow cell, so its energy may depend on the coverage. "]}, "run_times": ["relaxations with the learned potential PET-MAD, which propose the guest's sites, 3 runs (108 to 160 atoms): 176 to 1,277 s each on 16 vCPUs (AMD EPYC, AMD EPYC 9755).", "r²SCAN relaxation, 4 runs (108 to 109 atoms): 141 to 599 s each on 8 vCPUs (AMD EPYC, Intel Xeon).", "r²SCAN single point, with a search for lower electronic states, in the DFT code, 5 runs (108 to 160 atoms): 40 to 203 s each on one H100.", "r²SCAN single point, with a search for lower electronic states, in the DFT code, 7 runs (108 to 160 atoms): 1,001 to 2,356 s each on 16 vCPUs (AMD EPYC, Intel Xeon).", "PBEsol stresses of the perfect crystal, for its lattice, in the DFT code (1 atoms): 6 s on 16 vCPUs (AMD EPYC).", "PBEsol single point, with a search for lower electronic states, in the DFT code (108 atoms): 439 s on 16 vCPUs (Intel Xeon).", "PBEsol single point, with a search for lower electronic states, in the DFT code, 3 runs (108 to 160 atoms): 26 to 40 s each on one H200.", "RPBE stresses of the perfect crystal, for its lattice, in the DFT code (1 atoms): 5 s on 16 vCPUs (AMD EPYC).", "RPBE single point, with a search for lower electronic states, in the DFT code (108 atoms): 276 s on 16 vCPUs (AMD EPYC).", "RPBE single point, with a search for lower electronic states, in the DFT code, 6 runs (108 to 160 atoms): 22 to 65 s each on one H100.", "r²SCAN relaxation, 7 runs (160 atoms): 17 to 82 s each on one H100.", "r²SCAN relaxation, 11 runs (160 to 161 atoms): 259 to 661 s each on 16 vCPUs (AMD EPYC, AMD EPYC 9755, AMD EPYC 9R45, Intel Xeon, Intel Xeon 6975P-C).", "r²SCAN single point, with a search for lower electronic states, in the DFT code (160 atoms): 61 s on one H200.", "PBEsol single point, with a search for lower electronic states, in the DFT code, 3 runs (160 atoms): 26 to 47 s each on one H100.", "r²SCAN relaxation (160 atoms): 48 s on one H200.", "r²SCAN relaxation, 3 runs (160 atoms): 1,104 to 1,330 s each on 32 vCPUs (AMD EPYC, Intel Xeon)."]}